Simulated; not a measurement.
{"formula": "Y3IrGe3", "space_group": "C2/m", "property": "plasma frequency and Fermi velocity", "method": {"name": "r²SCAN", "program": "The DFT code and BoltzTraP2 26.3.1", "known_error": "In our tests on 28 metals, its plasma frequencies missed the measured ones by 13% in the median and were mostly too high, most of all in the magnets Fe and FeSn, at 1.7 and 2.6 times the measured."}, "notes": ["BoltzTraP2 interpolated the bands from 614 irreducible k-points. The sums over the Fermi surface are at 300 K, without spin–orbit coupling. The plasma frequency is Drude's, unscreened. All electrons are taken to have one mean free path λ, which isn't calculated. Correlations that make electrons heavier are left out."], "values": {"plasma_frequency_eV": 2.49, "rms_fermi_velocity_1e5_m_per_s": 3.15, "resistivity_times_mean_free_path_1e-16_ohm_m2": 27.4, "lowest_plasma_frequency_eV": 1.84, "highest_plasma_frequency_eV": 2.77, "resistivity_times_mean_free_path_along_best_axis_1e-16_ohm_m2": 20.6, "resistivity_times_mean_free_path_along_worst_axis_1e-16_ohm_m2": 46.1}, "structure": {"cell": {"a": 10.587, "b": 4.272, "c": 13.98, "beta": 109.78}, "sites": [["Y", "4i", 0.0303, 0, 0.38], ["Y", "4i", 0.1026, 0, 0.9226], ["Y", "4i", 0.2427, 0, 0.2326], ["Ir", "4i", 0.2509, 0, 0.6114], ["Ge", "4i", 0.358, 0, 0.4619], ["Ge", "4i", 0.3817, 0, 0.9258], ["Ge", "4i", 0.4668, 0, 0.7683]], "relaxed_in": "r²SCAN", "starting_structure": "a calculated one from the Alexandria database"}, "ground_state": {"method": "r²SCAN", "program": "dft", "energy_above_hull_meV_per_atom": 12, "magnetic_order": "none"}, "notes_on_the_results": {"notes": ["The plasma frequency is 2.77 eV along b, 2.75 along a and 1.84 normal to the ab plane, with a root mean square of 2.49. On their own k-mesh, these sums have 0.51 states per eV and atom at the Fermi level.", "The resistivity times λ is 20.6 × 10⁻¹⁶ Ω m² at 2° from a, 25.5 along b and 46.1 at 2° from the normal to the ab plane, with a harmonic mean of 27.4."]}, "run_times": {"this_property": ["r²SCAN single point with band energies, 5 runs (14 atoms, 144 k-points): from 15 s (bands at 82 k-points) to 51 s (bands at 614 k-points) on 16 vCPUs (AMD EPYC), summing to 2.7 min.", "BoltzTraP2, band interpolation and Boltzmann transport, 3 runs (14 atoms): from 3 s (7 bands, 82 irreducible k-points) to 3 s (8 bands, 614 irreducible k-points) on 4 vCPUs (Intel Xeon), summing to 9 s.", "Together these used 43 vCPU-minutes."]}}